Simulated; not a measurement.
{"formula": "PoO2", "space_group": "Fm-3m", "property": "lattice thermal conductivity", "of": {"temperature_K": 300}, "method": {"name": "harmonic phonons by finite displacements in r²SCAN", "program": "Our DFT code for the forces and phonopy 4.13 for the interpolation, with our own scripts for the force constants and sums", "known_error": "In our tests of r²SCAN, 11 of 136 crystals with a measured structure had an imaginary mode, and in 7 crystals whose lowest mode was at 20i to 73i cm⁻¹, VASP's lay within 9 cm⁻¹ of it."}, "notes": ["Wavevectors q are in the reciprocal axes of the conventional cell.", "The vibrations are calculated without spin–orbit coupling, which can shift them with such heavy atoms.", "The remaining notes are on the crystal's structure and ground state.", "A real form can lie above another if it is made at high pressure or temperature. DFT can also misrank two forms, as r²SCAN puts rutile above anatase, and hcp Co above bcc.", "Nearly all the compounds of Po from which the hull is built are copies of like elements' compounds, so a missing competing phase is likelier than usual.", "Without spin–orbit coupling, the gap in r²SCAN of a compound of Pb, Bi or Po can be far wider than the real one, as it is in PbTe and Bi₂Te₃.", "With spin–orbit coupling a gap in r²SCAN is usually too narrow, so it needn't be nearer the real one than the gap without."], "caution": "The crystal's structure or ground state is in some doubt; see the notes after the results.", "structure": {"cell": {"a": 5.453}, "sites": [["Po", "4a", 0, 0, 0], ["O", "8c", 0.25, 0.25, 0.25]], "relaxed_in": "r²SCAN", "starting_structure": "a measured one from the Crystallography Open Database"}, "values": {"conductivity_W_per_m_K": null}, "ground_state": {"method": "r²SCAN", "program": "our DFT code", "energy_above_hull_meV_per_atom": 73, "magnetic_order": "none"}, "notes_on_the_results": {"notes": ["No conductivity was calculated, since the Boltzmann equation needs every phonon to be real.", "There are imaginary modes at 17 of the 19 wavevectors that were calculated. The lowest calculated mode is 125i cm⁻¹ at q = (1/2, 1/2, 0). It has 72% of its kinetic energy on O and 28% on Po. O moves furthest. So the crystal would distort at 0 K, unless zero-point motion prevents it. Heat can make such a structure stable, which harmonic phonons can't show.", "The remaining notes are on the crystal's structure and ground state.", "Its volume ends 9% smaller than in the measured structure from which it began, which is beyond the usual error.", "The crystal lies 73 meV per atom above another structure of this formula, one built by analogy with a form of TeO₂, in space group Pbca."]}, "run_times": {"this_property": ["Our DFT code, r²SCAN single point, 15 runs: from 2 s (3 atoms, 8×8×8 k-mesh) to 47 s (12 atoms, 128 k-points) on 4 vCPUs (AMD EPYC), summing to 7.3 min.", "Our DFT code, r²SCAN single point, 26 runs (24 atoms, 64 k-points): 21 to 39 s each on 16 vCPUs, summing to 13 min.", "Our DFT code, r²SCAN DFPT permittivity and Born charges with their ground state (3 atoms, 6×6×6 k-mesh, 6×6×6 k-mesh for the field's response in a reduced basis, 10×10×10 k-mesh for the sum of the electric susceptibility): 26 s on 4 vCPUs (AMD EPYC).", "phonopy, phonon spectrum and thermal properties from given force constants (3 atoms): 3 s on 4 vCPUs (AMD EPYC).", "phonopy, phonon density of states from given force constants (3 atoms): 8 s on 4 vCPUs (AMD EPYC).", "Together these used 3.9 vCPU-hours."]}}